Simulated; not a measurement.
{"subject": "A step of wet etching: the Si–O bond of Si(NH₂)(OH)₂–OSiH₃, attacked in water by OH⁻, with 3 further water molecules", "context": "The cluster is a free molecule that stands for one site of silicon oxynitride, with no lattice to hold it. The etchant is met in TMAH, KOH and ammonia baths. Clusters and etchants are crossed systematically, so this needn't be a workable etch, and one step's rate isn't a film's etch rate.", "cluster_smiles": "N[Si:1](O)(O)[O:2][SiH3]", "etchant_smiles": "[OH-:3]", "numbered_atoms": "1 is the centre, 2 leaves it, and 3 or an atom like it attacks. Protons on N, O, S and halogens are free to move, so the names are of the starting forms.", "total_charge": -1, "method": {"search": "A learned potential (OrbMol-v2), with a correction for the solvent that we fitted to DFT, searched at random for the complexes, intermediates and saddles, with protons passing directly or by way of the other molecules. It kept only paths on which the named etchant breaks the named bond, though a water may bind the centre too, and which leave the cluster's other bonds whole. So an attack by another of the molecules, on another bond or on a capping group may be faster. Most of that search ran on a quicker network that we taught to copy the potential, which then refined the lowest. All structures are closed shells, so no path by way of radicals, or of the solid's own electrons and holes, was searched.", "structures_and_vibrations": "B3LYP-D4 in PySCF, in a C-PCM continuum of water with SMD's radii (but at least 2 Å for metals), then converged the lowest candidates, followed each saddle downhill to both its ends by relaxations in short steps, and gave the vibrations, by differences of its forces. Its basis is def2-SVP on H to F, and def2-TZVP on heavier atoms without the main groups' f functions, with diffuse functions on N, chalcogens and halogens. Every structure, vibration and energy here is from DFT or beyond. ", "energies": "Final energies are single points by PySCF, in the def2-TZVPD basis with density fitting, in SMD's continuum of water at 25 °C, with SMD18's radii for Br and I and at least 2 Å for each metal. Elements past Kr have def2's scalar-relativistic core potentials, and there is no other relativity, no spin–orbit coupling and no counterpoise correction. The second continuum is C-PCM, with 1.2 times the van der Waals radii (1.32 Å for H, and at least 2.4 Å for metals) and no surface tensions. The values in a vacuum are on the same structures. There most ions with two or more negative charges don't bind their last electrons, which only the basis holds in. CCSD(T) is a composite estimate of its basis limit in a vacuum, with ωB97M-V's solvation energy added: Hartree–Fock in quadruple zeta, MP2's correlation extrapolated from triple and quadruple zeta (both by PySCF), and Psi4's DLPNO-CCSD(T) less its local MP2 in triple zeta, with its normal cut-offs, but for a tight one on pairs and looser ones on triples. The bases are jun-cc-pV(n+d)Z for H, B to F and Al to Cl, cc-pwCVnZ for the d block, and aug-cc-pwCVnZ less its highest diffuse shell for the heavier p block, with core potentials from Cu on. The d block's outer cores and the heavier p block's d shells are correlated, and other cores are frozen. On 14 small reactions of ours, the local approximation was 0.014 eV (0.6% of their mean size) from canonical CCSD(T) on average, and at most 0.04 eV (3%), and bound every complex a little too weakly.", "charges_and_bond_orders": "Charges, Wiberg's bond orders (both in intrinsic atomic orbitals) and frontier levels are ωB97M-V's in SMD. Atoms are numbered by their lines in that point's own structure, and angles are in degrees.", "free_energies": "A free energy adds to each method's energy the zero-point and thermal terms of a rigid rotor and harmonic oscillator, with Grimme's free-rotor entropy for soft modes, at 1 mol/L. Each state is the lowest arrangement that was found for it, with no symmetry number or entropy of conformers, so values are for one bond. Changes of conformer and of hydrogen bonds, the moves of protons away from an intermediate's centre or within the reactants' and products' complexes, and a metal's uptake of water are all taken to be fast.", "barriers_and_rates": "The barrier is the largest rise in free energy along the path, from the separate reactants, their complex, or any intermediate that is reached before that rise's top. B3LYP-D4, with estimated thermal terms, judges which minima off the path are so reached. But where such a minimum seemed deep enough to raise the barrier, and its way in lay within about 30 kJ/mol of that top, ωB97M-V at 25 °C settles it for all methods. Every method's barrier is along the path that is lowest by ωB97M-V, which needn't be its own lowest. Rates are Eyring's, with no tunnelling or recrossing. The continuum is that of pure water at 25 °C at every temperature, which is a rough stand-in for a hot or concentrated bath, and its own entropy is counted in the energy. Bringing molecules together costs a gas's entropy here, so a barrier from the separate reactants probably grows too fast with temperature, by roughly 15 kJ/mol in 100 K, and these rates give no reliable activation energy."}, "known_errors": "These calculations missed their check against measurements, in every method. On 31 measured rates of molecules in water, ωB97M-V's barriers are 13 kJ/mol (17%) off on average, which is over a hundredfold in rate. It orders 49 of 53 clearly different pairs of molecules' rates rightly, but its differences are about as far off as the measured ones are large. Against 19 etch rates of Si, Ge and their compounds, each taken as one site's barrier, it's 27 kJ/mol (30%) off, and orders only 16 of 21 clear pairs rightly, so it doesn't predict selectivities. Its 22 activation energies are 30 kJ/mol (51%) too low on average. No molecule tested an oxidation, fluoride's attack on Si, or any bond of Si or Ge but Si–O, and nothing tested HfO₂, ZrO₂, a low-k film or any III–V compound but AlN. For Si–O bonds, ωB97M-V's barriers are 13 kJ/mol (19%) too high on average for four methylsiloxanes with H₃O⁺ and OH⁻, but 30 (30%) too low against six etch rates of silica. Water's own path also runs in such a bath, so a barrier above water's doesn't mean that this etchant slows the step. In our own tests, three new searches in place of the one, with an earlier and less thorough way of following them up, moved 102 barriers by 4 kJ/mol (6%) on average, 13 of them by over 10, and by at most 26. Converging and vibrating the structures again in a triple-zeta basis on every atom moved 21 smaller cases' barriers by 1.2 kJ/mol (1.4%) on average, and by at most 4. The forces leave out the grid's response. Adding it, on a finer grid, moved 34 structures' free energies by 0.3 kJ/mol on average (0.4% of a typical barrier), and by at most 3.", "separate_reactants": {"about": "The zero of every level is the cluster alone at 1 mol/L, and the etchant together with its waters at 1 mol/L, each in the continuum.", "cluster": {"centre": "Si2", "centre's_charge": 1.91, "centre's_neighbours": [{"atoms": "Si2–O5", "group": "O(Si), which leaves", "length_ang": 1.635, "bond_order": 0.7, "charge": -1.03, "hydrogen_bonds_accepted": 0}, {"atoms": "Si2–N1", "group": "NH₂", "length_ang": 1.692, "bond_order": 0.83, "charge": -1.07, "hydrogen_bonds_accepted": 0, "angle_from_the_leaving_atom": 117}, {"atoms": "Si2–O3", "group": "OH", "length_ang": 1.646, "bond_order": 0.73, "charge": -0.92, "hydrogen_bonds_accepted": 0, "angle_from_the_leaving_atom": 103}, {"atoms": "Si2–O4", "group": "OH", "length_ang": 1.642, "bond_order": 0.74, "charge": -0.92, "hydrogen_bonds_accepted": 0, "angle_from_the_leaving_atom": 107}], "highest_filled_eV": -10.074, "lowest_empty_eV": 0.682}, "etchant_with_its_waters": {"molecules": "OH⁻ + 3 H₂O", "highest_filled_eV": -9.85}}, "mechanism": "associative: the centre takes a new group, and the bond breaks afterwards", "lowest_path_found": [{"point": "the reactants' complex", "molecules": "Si₂H₆NO₃⁻ + 4 H₂O", "free_energy_at_25_C_kJ_per_mol": {"ωB97M-V": -5.8, "PBE0-D3(BJ)": -7.7, "r²SCAN-D4": -12.9, "LC-ωPBE-D3(BJ)": 1.1, "CCSD(T)": -5.9, "ωB97M-V in C-PCM": -6.1}, "energy_without_thermal_terms_by_ωB97M-V_kJ_per_mol": -87.4, "centre": "Si2", "centre's_charge": 1.83, "centre's_neighbours": [{"atoms": "Si2–O5", "group": "O(Si), which leaves", "length_ang": 1.661, "bond_order": 0.66, "charge": -1.03, "hydrogen_bonds_accepted": 0}, {"atoms": "Si2–N1", "group": "NH₂", "length_ang": 1.747, "bond_order": 0.7, "charge": -1.03, "hydrogen_bonds_accepted": 1, "angle_from_the_leaving_atom": 109}, {"atoms": "Si2–O3", "group": "O", "length_ang": 1.587, "bond_order": 0.97, "charge": -1.1, "hydrogen_bonds_accepted": 2, "angle_from_the_leaving_atom": 113}, {"atoms": "Si2–O4", "group": "OH", "length_ang": 1.658, "bond_order": 0.71, "charge": -0.95, "hydrogen_bonds_accepted": 0, "angle_from_the_leaving_atom": 102}]}, {"point": "saddle 1", "what": "Between the two ends of its descents, Si2–O7 forms and H13 moves from O7 to O3.", "unstable_mode_per_cm": "131i", "that_mode_mostly_changes": ["Si2–O7"], "free_energy_at_25_C_kJ_per_mol": {"ωB97M-V": 37.9, "PBE0-D3(BJ)": 41.0, "r²SCAN-D4": 34.6, "LC-ωPBE-D3(BJ)": 44.5, "CCSD(T)": 41.2, "ωB97M-V in C-PCM": 37.3}, "energy_without_thermal_terms_by_ωB97M-V_kJ_per_mol": -33.5, "centre": "Si2", "centre's_charge": 1.86, "centre's_neighbours": [{"atoms": "Si2–O5", "group": "O(Si), which leaves", "length_ang": 1.662, "bond_order": 0.66, "charge": -1.03, "hydrogen_bonds_accepted": 0}, {"atoms": "Si2–N1", "group": "NH₂", "length_ang": 1.724, "bond_order": 0.76, "charge": -1.02, "hydrogen_bonds_accepted": 1, "angle_from_the_leaving_atom": 102}, {"atoms": "Si2–O3", "group": "OH", "length_ang": 1.657, "bond_order": 0.72, "charge": -0.92, "hydrogen_bonds_accepted": 0, "angle_from_the_leaving_atom": 100}, {"atoms": "Si2–O4", "group": "OH", "length_ang": 1.657, "bond_order": 0.72, "charge": -0.92, "hydrogen_bonds_accepted": 0, "angle_from_the_leaving_atom": 100}, {"atoms": "Si2–O7", "group": "OH", "length_ang": 2.488, "bond_order": 0.17, "charge": -0.92, "hydrogen_bonds_accepted": 2, "angle_from_the_leaving_atom": 178}]}, {"point": "intermediate 1", "what": "an adduct", "molecules": "Si₂H₈NO₄⁻ + 3 H₂O", "free_energy_at_25_C_kJ_per_mol": {"ωB97M-V": 8.2, "PBE0-D3(BJ)": 14.5, "r²SCAN-D4": 7.2, "LC-ωPBE-D3(BJ)": 14.8, "CCSD(T)": 8.8, "ωB97M-V in C-PCM": 8.5}, "energy_without_thermal_terms_by_ωB97M-V_kJ_per_mol": -82.3, "centre": "Si2", "centre's_charge": 1.81, "centre's_neighbours": [{"atoms": "Si2–O5", "group": "O(Si), which leaves", "length_ang": 1.8, "bond_order": 0.5, "charge": -1.02, "hydrogen_bonds_accepted": 1}, {"atoms": "Si2–N1", "group": "NH₂", "length_ang": 1.76, "bond_order": 0.7, "charge": -1.0, "hydrogen_bonds_accepted": 1, "angle_from_the_leaving_atom": 90}, {"atoms": "Si2–O3", "group": "OH", "length_ang": 1.697, "bond_order": 0.67, "charge": -0.91, "hydrogen_bonds_accepted": 0, "angle_from_the_leaving_atom": 89}, {"atoms": "Si2–O4", "group": "OH", "length_ang": 1.783, "bond_order": 0.55, "charge": -0.92, "hydrogen_bonds_accepted": 1, "angle_from_the_leaving_atom": 177}, {"atoms": "Si2–O7", "group": "OH", "length_ang": 1.697, "bond_order": 0.68, "charge": -0.93, "hydrogen_bonds_accepted": 0, "angle_from_the_leaving_atom": 90}]}, {"point": "saddle 2", "what": "Between the two ends of its descents, Si2–O5 breaks.", "unstable_mode_per_cm": "180i", "that_mode_mostly_changes": ["Si2–O5"], "free_energy_at_25_C_kJ_per_mol": {"ωB97M-V": 23.4, "PBE0-D3(BJ)": 28.7, "r²SCAN-D4": 21.8, "LC-ωPBE-D3(BJ)": 30.1, "CCSD(T)": 26.5, "ωB97M-V in C-PCM": 27.6}, "energy_without_thermal_terms_by_ωB97M-V_kJ_per_mol": -53.5, "centre": "Si2", "centre's_charge": 1.84, "centre's_neighbours": [{"atoms": "Si2–O5", "group": "O(Si), which leaves", "length_ang": 2.299, "bond_order": 0.23, "charge": -1.04, "hydrogen_bonds_accepted": 2}, {"atoms": "Si2–N1", "group": "NH₂", "length_ang": 1.732, "bond_order": 0.75, "charge": -1.01, "hydrogen_bonds_accepted": 1, "angle_from_the_leaving_atom": 83}, {"atoms": "Si2–O3", "group": "OH", "length_ang": 1.689, "bond_order": 0.66, "charge": -0.95, "hydrogen_bonds_accepted": 0, "angle_from_the_leaving_atom": 179}, {"atoms": "Si2–O4", "group": "OH", "length_ang": 1.666, "bond_order": 0.72, "charge": -0.91, "hydrogen_bonds_accepted": 0, "angle_from_the_leaving_atom": 82}, {"atoms": "Si2–O7", "group": "OH", "length_ang": 1.661, "bond_order": 0.72, "charge": -0.92, "hydrogen_bonds_accepted": 0, "angle_from_the_leaving_atom": 82}], "other_imaginary_modes_counted_as_real_per_cm": ["31i"]}, {"point": "the products' complex", "molecules": "SiH₅NO₃ + SiH₃O⁻ + 3 H₂O", "free_energy_at_25_C_kJ_per_mol": {"ωB97M-V": -11.1, "PBE0-D3(BJ)": -17.7, "r²SCAN-D4": -23.1, "LC-ωPBE-D3(BJ)": -5.5, "CCSD(T)": -9.1, "ωB97M-V in C-PCM": -16.0}, "energy_without_thermal_terms_by_ωB97M-V_kJ_per_mol": -90.1, "centre": "Si2", "centre's_charge": 1.9, "centre's_neighbours": [{"atoms": "Si2–O5", "group": "O(Si), which leaves", "length_ang": 3.677, "bond_order": 0, "charge": -1.04, "hydrogen_bonds_accepted": 3}, {"atoms": "Si2–N1", "group": "NH₂", "length_ang": 1.721, "bond_order": 0.76, "charge": -1.05, "hydrogen_bonds_accepted": 1}, {"atoms": "Si2–O3", "group": "OH", "length_ang": 1.639, "bond_order": 0.76, "charge": -0.95, "hydrogen_bonds_accepted": 0}, {"atoms": "Si2–O4", "group": "OH", "length_ang": 1.651, "bond_order": 0.73, "charge": -0.93, "hydrogen_bonds_accepted": 0}, {"atoms": "Si2–O10", "group": "OH", "length_ang": 1.627, "bond_order": 0.79, "charge": -0.96, "hydrogen_bonds_accepted": 0}], "imaginary_modes_counted_as_real_per_cm": ["21i"]}], "barrier": {"at_25_C_kJ_per_mol": {"ωB97M-V": 43.7, "PBE0-D3(BJ)": 48.7, "r²SCAN-D4": 47.5, "LC-ωPBE-D3(BJ)": 44.5, "CCSD(T)": 47.1, "ωB97M-V in C-PCM": 43.4}, "range_over_the_methods_kJ_per_mol": 5.3, "that_range_as_percent_of_ωB97M-V's_barrier": 12, "by_ωB97M-V_it_runs": "from the reactants' complex to saddle 1", "its_parts_by_ωB97M-V_kJ_per_mol": {"energy_in_a_vacuum": 41.9, "the_continuum": 12.1, "zero_point_energy": -8.4, "thermal_enthalpy": 0.6, "minus_T_times_entropy": -2.5}, "the_same_rise_by_the_structures'_B3LYP-D4_kJ_per_mol": 55.7}, "rates": [{"celsius": 25, "barrier_by_ωB97M-V_kJ_per_mol": 43.7, "log10_of_the_rate_per_second_with_1_mol_per_L_of_etchant": {"ωB97M-V": 5.1, "PBE0-D3(BJ)": 4.3, "r²SCAN-D4": 4.5, "LC-ωPBE-D3(BJ)": 5.0, "CCSD(T)": 4.5, "ωB97M-V in C-PCM": 5.2}, "log10_of_the_dilute_rate_constant_from_the_separate_reactants_by_ωB97M-V_L_per_mol_s": 6.1}, {"celsius": 80, "barrier_by_ωB97M-V_kJ_per_mol": 49.1, "log10_of_the_rate_per_second_with_1_mol_per_L_of_etchant": {"ωB97M-V": 5.6, "PBE0-D3(BJ)": 5.1, "r²SCAN-D4": 5.9, "LC-ωPBE-D3(BJ)": 4.6, "CCSD(T)": 5.1, "ωB97M-V in C-PCM": 5.7}}], "net_reaction": {"about": "That bond's reaction with the neutral reagent, between separate molecules in the continuum with no explicit water, each at 1 mol/L but for water, which is pure. Against eight measured equilibria, ωB97M-V's net reactions are 28 kJ/mol (109%) too favourable for the four in which HF replaces a borate's OH, and 6 (47%) off on average for the rest.", "smiles": "N[Si](O)(O)O[SiH3] + O >> N[Si](O)(O)O + O[SiH3]", "free_energy_at_25_C_kJ_per_mol": {"ωB97M-V": 5.2, "PBE0-D3(BJ)": 5.5, "r²SCAN-D4": 4.6, "LC-ωPBE-D3(BJ)": 6.9, "CCSD(T)": 7.3, "ωB97M-V in C-PCM": 5.9}, "energy_without_thermal_terms_by_ωB97M-V_kJ_per_mol": 19.2}, "other_saddles_or_held_points": {"about": "These are the structures' own B3LYP-D4 energies, with no thermal terms, above the reactants' complex. None is on the paths above.", "list": [{"between": ["an adduct", "an adduct"], "is_a_saddle": true, "energy_kJ_per_mol": 28.2, "changing_bonds_ang": ["O–H 1.20", "O–H 1.22"]}, {"between": ["intermediate 1", "an adduct"], "is_a_saddle": true, "energy_kJ_per_mol": 49.5, "changing_bonds_ang": ["N–H 1.39", "O–H 1.15"]}, {"between": ["the products' complex", "an adduct"], "is_a_saddle": true, "energy_kJ_per_mol": 53.9, "changing_bonds_ang": ["Si–O 2.36"]}, {"between": ["the products' complex", "an adduct"], "is_a_saddle": true, "energy_kJ_per_mol": 73.0, "changing_bonds_ang": ["Si–O 2.43", "O–H 1.51", "O–H 1.03"]}, {"between": ["the reactants' complex", "an adduct"], "is_a_saddle": true, "energy_kJ_per_mol": 85.8, "changing_bonds_ang": ["Si–O 2.56", "O–H 1.74"]}]}, "starts_in_the_search": 8999, "series": ["Si–OSiH₃, with OH or NH₂ on the centre, in which what changes is the number of NH₂ groups on the centre", "Si(NH₂)(OH)₂–OSiH₃ with each etchant"], "structures_ang": {"the separate cluster": ["N 1.015 1.491 1.122", "Si -0.299 0.729 0.376", "O -1.072 -0.232 1.466", "O -1.220 1.950 -0.220", "O 0.027 -0.289 -0.861", "Si 0.320 -1.846 -1.307", "H 1.499 2.260 0.663", "H 1.644 0.965 1.724", "H -1.303 0.148 2.327", "H -1.840 1.751 -0.938", "H -0.870 -2.689 -1.037", "H 0.619 -1.855 -2.758", "H 1.481 -2.383 -0.555"], "the reactants' complex": ["N -0.805 -0.746 1.472", "Si -0.942 -0.275 -0.205", "O -0.180 1.092 -0.466", "O -0.394 -1.573 -1.078", "O -2.546 -0.208 -0.631", "Si -3.615 0.810 -1.346", "O 2.380 -1.612 -0.761", "O 1.478 1.904 1.490", "O 2.052 0.919 -1.853", "O 1.925 -0.952 1.918", "H -1.094 -0.036 2.147", "H -1.274 -1.619 1.721", "H 2.645 1.588 -1.482", "H 0.580 -1.717 -1.012", "H -3.177 1.167 -2.720", "H -4.927 0.122 -1.419", "H -3.767 2.059 -0.558", "H 2.356 -1.442 0.208", "H 1.815 1.046 1.807", "H 0.837 1.638 0.771", "H 1.187 1.024 -1.341", "H 2.419 -0.713 -1.167", "H 2.127 -1.524 2.673", "H 0.923 -0.953 1.830"], "saddle 1": ["N -0.127 -1.168 0.532", "Si -0.584 -0.234 -0.843", "O -0.910 1.368 -0.567", "O 0.140 -0.575 -2.294", "O -2.118 -0.798 -1.145", "Si -3.688 -0.343 -1.062", "O 1.688 0.682 -0.408", "O -0.358 0.476 2.868", "O 1.853 1.876 1.885", "O 3.312 -1.358 -0.295", "H 0.867 -1.322 0.684", "H -0.632 -2.047 0.643", "H -0.093 1.836 -0.330", "H 1.083 -0.349 -2.276", "H -4.526 -1.512 -1.422", "H -4.044 0.103 0.310", "H -3.974 0.765 -2.010", "H 1.998 1.293 -1.092", "H 0.424 1.033 2.647", "H -0.398 -0.136 2.092", "H 2.695 1.611 2.282", "H 1.825 1.409 0.974", "H 2.877 -2.053 -0.810", "H 2.689 -0.557 -0.365"], "intermediate 1": ["N -0.213 0.849 0.999", "Si 0.888 -0.337 0.306", "O 2.567 -0.097 0.280", "O 0.921 -1.167 1.883", "O 0.770 0.501 -1.284", "Si 1.826 1.410 -2.126", "O 0.292 -1.754 -0.413", "O -1.853 0.392 -2.182", "O -2.737 -0.130 0.518", "O -1.662 -1.893 2.573", "H -0.189 0.955 2.012", "H -0.220 1.767 0.558", "H 3.001 -0.382 1.096", "H 1.353 -2.032 1.840", "H 2.375 2.543 -1.332", "H 1.101 1.989 -3.290", "H 2.973 0.628 -2.663", "H -1.837 0.283 0.715", "H -2.189 -1.389 1.922", "H -0.907 0.456 -1.912", "H 0.170 -1.646 -1.366", "H -3.388 0.504 0.854", "H -2.313 0.195 -1.342", "H -0.729 -1.646 2.354"], "saddle 2": ["N -0.747 1.577 -0.667", "Si -1.320 0.457 0.522", "O -2.926 0.975 0.464", "O -1.052 0.666 2.153", "O 0.881 -0.207 0.561", "Si 2.211 0.655 0.898", "O -1.547 -1.122 0.062", "O -0.802 0.318 -3.175", "O 1.212 -1.286 -1.959", "O 0.991 -2.710 1.513", "H -1.311 2.420 -0.769", "H 0.240 1.823 -0.686", "H -3.537 0.489 1.035", "H 0.539 -2.686 2.369", "H 2.320 1.873 0.037", "H 3.455 -0.140 0.686", "H 2.236 1.136 2.313", "H 0.534 -0.809 -2.482", "H 0.978 -1.764 1.197", "H -0.861 0.780 -2.291", "H -0.752 -1.673 0.083", "H 1.100 -0.918 -1.048", "H -1.641 -0.160 -3.262", "H -0.202 0.307 2.443"], "the products' complex": ["N 0.896 -0.607 -2.333", "Si 1.901 -0.143 -1.015", "O 1.910 1.493 -0.917", "O 3.462 -0.604 -1.289", "O -1.050 -0.652 1.119", "Si -1.816 -1.888 1.819", "O -1.689 0.260 -1.319", "O -0.782 1.728 2.189", "O -0.499 2.614 -0.419", "O 1.395 -0.887 0.340", "H 0.768 -1.606 -2.495", "H 1.053 -0.143 -3.228", "H 1.044 1.952 -0.733", "H 4.119 -0.413 -0.603", "H -2.355 -1.537 3.170", "H -0.926 -3.074 2.018", "H -2.982 -2.370 1.016", "H -0.882 -0.048 -1.797", "H -0.885 0.788 1.839", "H -1.552 -0.110 -0.402", "H -0.583 2.431 0.548", "H 0.056 1.727 2.675", "H -1.027 1.885 -0.827", "H 0.424 -0.797 0.645"]}, "run_times": ["search by a learned potential (OrbMol-v2) plus a model of solvation (24 atoms): 674 s on 32 vCPUs (AMD EPYC).", "convergence of saddles, with the descents to their ends, by B3LYP-D4 in C-PCM water, in PySCF, 7 runs (24 atoms): 460 to 671 s each on 8 vCPUs (AMD EPYC, Intel Xeon).", "relaxation of the lowest candidates by B3LYP-D4 in C-PCM water, in PySCF, 4 runs (24 atoms): 222 to 341 s each on 8 vCPUs (AMD EPYC, Intel Xeon).", "vibrations by B3LYP-D4 in C-PCM water, in PySCF, 5 runs (24 atoms): 551 to 692 s each on 16 vCPUs (AMD EPYC, Intel Xeon).", "search by a learned potential (OrbMol-v2) plus a model of solvation, 2 runs (11 to 13 atoms): 108 to 298 s each on 16 vCPUs (AMD EPYC).", "relaxation of the lowest candidates by B3LYP-D4 in C-PCM water, in PySCF, 5 runs (3 to 13 atoms): 17 to 188 s each on 4 vCPUs (AMD EPYC).", "vibrations by B3LYP-D4 in C-PCM water, in PySCF, 5 runs (3 to 13 atoms): 7 to 245 s each on 4 vCPUs (AMD EPYC).", "search by a learned potential (OrbMol-v2) plus a model of solvation, 3 runs (3 to 10 atoms): 10 to 237 s each on 4 vCPUs (AMD EPYC).", "def2-TZVPD single points in PySCF, in four functionals in SMD water, and in ωB97M-V also in C-PCM and a vacuum, 10 runs (3 to 24 atoms): 18 to 691 s each on 4 vCPUs (AMD EPYC, Intel Xeon)."]}